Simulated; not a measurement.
{"formula": "Nb2B3", "space_group": "Cmcm", "property": "plasma frequency and Fermi velocity", "method": {"name": "r²SCAN", "program": "The DFT code and BoltzTraP2 26.3.1", "known_error": "In our tests on 28 metals, its plasma frequencies missed the measured ones by 13% in the median and were mostly too high, most of all in the magnets Fe and FeSn, at 1.7 and 2.6 times the measured."}, "notes": ["BoltzTraP2 interpolated the bands from 880 irreducible k-points. The sums over the Fermi surface are at 300 K, without spin–orbit coupling. The plasma frequency is Drude's, unscreened. All electrons are taken to have one mean free path λ, which isn't calculated. Correlations that make electrons heavier are left out."], "structure": {"cell": {"a": 3.308, "b": 19.487, "c": 3.128}, "sites": [["Nb", "4c", 0, 0.0689, 0.25], ["Nb", "4c", 0, 0.7975, 0.25], ["B", "4c", 0, 0.3844, 0.25], ["B", "4c", 0, 0.477, 0.25], ["B", "4c", 0, 0.6652, 0.25]], "relaxed_in": "r²SCAN", "starting_structure": "a calculated one from the Materials Project"}, "values": {"plasma_frequency_eV": 5.55, "rms_fermi_velocity_1e5_m_per_s": 6.61, "resistivity_times_mean_free_path_1e-16_ohm_m2": 11.1, "lowest_plasma_frequency_eV": 4.71, "highest_plasma_frequency_eV": 6.29, "resistivity_times_mean_free_path_along_best_axis_1e-16_ohm_m2": 8.81, "resistivity_times_mean_free_path_along_worst_axis_1e-16_ohm_m2": 14.8}, "ground_state": {"method": "r²SCAN", "program": "dft", "energy_above_hull_meV_per_atom": 0, "magnetic_order": "none"}, "notes_on_the_results": {"notes": ["The plasma frequency is 6.29 eV along c, 5.55 along a and 4.71 along b, with a root mean square of 5.55.", "The resistivity times λ is 8.81 × 10⁻¹⁶ Ω m² along c, 11.2 along a and 14.8 along b, with a harmonic mean of 11.1."]}, "run_times": {"this_property": ["r²SCAN single point with band energies (10 atoms, 440 k-points, bands at 144 k-points): 18 s on 4 vCPUs (Intel Xeon).", "r²SCAN single point with band energies, 4 runs (10 atoms, 440 k-points): from 5 s (bands at 320 k-points) to 15 s (bands at 880 k-points) on 16 vCPUs (AMD EPYC), summing to 34 s.", "BoltzTraP2, band interpolation and Boltzmann transport, 3 runs (10 atoms, 5 bands): from 10 s (144 irreducible k-points) to 13 s (880 irreducible k-points) on 4 vCPUs (AMD EPYC), summing to 34 s.", "Together these used 13 vCPU-minutes."]}}